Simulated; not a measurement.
{"formula": "Hf2ZrC2", "space_group": "R-3m", "property": "Raman spectrum", "method": {"name": "harmonic modes at Γ, from force constants by perturbation theory in r²SCAN", "program": "The DFT code, with our own scripts for the modes and their symmetries", "known_error": "In our tests on 8 metals, half of 23 measured Raman lines were met within 2.1%, but three were 13 to 15% off."}, "notes": ["Only a few kinds of bond are examined in naming a mode's motion, so it may also stretch others.", "The lines' areas aren't calculated.", "The k-points can move a metal's low modes far: in our tests a denser mesh raised one by half in one metal, and made a large imaginary one real in another.", "The values leave out spin–orbit coupling."], "caution": "Some of these results are doubtful; see the notes after them.", "values": {"lines_allowed_by_symmetry": 4, "strongest_line_cm-1": null, "strongest_line_percent_of_area": null, "strongest_line_efficiency_1e-9_per_cm_per_sr": null, "total_efficiency_1e-9_per_cm_per_sr": null, "lines": [{"frequency_cm-1": 84, "symmetry": "Eg", "kinetic_energy_and_motion": "Hf 98%"}, {"frequency_cm-1": 143, "symmetry": "A1g", "kinetic_energy_and_motion": "Hf 99%"}, {"frequency_cm-1": 555, "symmetry": "Eg", "kinetic_energy_and_motion": "C 98%; stretches Hf–C and Zr–C"}, {"frequency_cm-1": 576, "symmetry": "A1g", "kinetic_energy_and_motion": "C 99%; stretches Zr–C and Hf–C"}], "optical_modes_by_where_symmetry_allows_them": {"Raman": "2A1g + 2Eg", "infrared": "2A2u + 2Eu"}}, "structure": {"cell": {"a": 3.309, "c": 24.063}, "sites": [["Hf", "6c", 0, 0, 0.2257], ["Zr", "3a", 0, 0, 0], ["C", "6c", 0, 0, 0.3926]], "relaxed_in": "r²SCAN", "starting_structure": "a calculated one from the Alexandria database"}, "ground_state": {"method": "r²SCAN", "program": "dft", "energy_above_hull_meV_per_atom": 42, "magnetic_order": "none"}, "notes_on_the_results": {"notes": ["In r²SCAN the crystal has no gap, so any laser would be in resonance.", "A separate calculation of its harmonic spectrum, by frozen waves, found no imaginary mode at its own wavevectors."]}, "run_times": {"this_property": ["r²SCAN DFPT Γ-point phonons with their ground state (5 atoms, 1,250 k-points): 13 min on 16 vCPUs (Intel Xeon)."]}}